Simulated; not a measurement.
{"formula": "MgHgCd2S4", "space_group": "I-42m", "property": "point defect", "of": {"defect": "Cd on Hg's site"}, "method": {"name": "HSE06 supercell at one k-point, with the atoms held where r²SCAN+rVV10 left them after a search in PBEsol, and corrected for its size", "program": "VASP 6.6.1, with our DFT code for the band gap and the permittivities, and pydefect 0.10.1 for the correction", "known_error": "This sort of defect wasn't checked systematically, but donors' levels deeper than 0.1 eV were 0.3 eV from measured ones on average, and anion vacancies' 0.5 eV."}, "notes": ["Charges from +2 to −2 were calculated, in a supercell of 48 atoms whose images lie 10.9 Å apart. There, at one mean-value k-point, away from Γ, VASP relaxed 14 defect structures with PBEsol, and then, with r²SCAN+rVV10, the best at each charge that the defect held. A relaxation stops, often at its first step in the second functional, once it is predicted to gain under 4 meV more in the first or 8 meV in the second, and that gain is counted. One that runs out of steps may have up to 50 meV left. The size correction (after Kumagai and Oba) uses a static permittivity of 9.7 to 10.7 by axis.", "VASP then ran HSE06 on one of the defect's structures and on the perfect cell, with the atoms held. Those are the states that were stable in r²SCAN or might become so, and the hybrid hasn't tested any other charge. The valence-band top is the perfect cell's highest level, moved by r²SCAN's step from its k-point to the true top, and the gap of 2.2 eV is HSE06's by our DFT code. These values leave out spin–orbit coupling, which hardly changes the ground state's gap.", "An electron that might trap itself beside it wasn't sought. Only the nearest neighbours are listed, so longer bonds may be left out.", "The remaining notes are on the crystal's structure and ground state.", "The gap in r²SCAN+rVV10 is typically 20 to 30% too narrow, by our tests."], "values": {"host_band_gap_eV": 2.21, "stable_charges": [0], "transition_levels": []}, "structure": {"cell": {"a": 5.8, "c": 11.644}, "sites": [["Mg", "2a", 0, 0, 0], ["Hg", "2b", 0, 0, 0.5], ["Cd", "4d", 0, 0.5, 0.25], ["S", "8i", 0.2409, 0.2409, 0.1227]], "relaxed_in": "r²SCAN+rVV10", "starting_structure": "a calculated one from the Alexandria database"}, "ground_state": {"method": "r²SCAN+rVV10", "program": "our DFT code", "energy_above_hull_meV_per_atom": 29, "magnetic_order": "none"}, "notes_on_the_results": {"notes": ["The defect is neutral at every Fermi level, with no level found in the gap. No positive state was found to be stable in the gap. No negative state was found to be stable in the gap.", "Counting from the valence-band top, the study from r²SCAN+rVV10's energies, in the same gap, has no level in the gap.", "At a charge of 0, it has 4 S at 2.54 Å, where Hg had 4 S at 2.56 Å."]}, "run_times": {"this_property": ["Our DFT code, r²SCAN single point, 2 runs (8 atoms): 6 s (75 k-points) and 14 s (200 k-points) on 4 vCPUs (Intel Xeon 6975P-C).", "Our DFT code, r²SCAN single point with band energies, 3 runs (8 atoms): from 8 s (75 k-points, bands at 3 k-points) to 12 s (75 k-points, bands at 49 k-points) on 4 vCPUs, summing to 30 s.", "Our DFT code, HSE06 single point (8 atoms, 75 k-points): 26 s on 16 vCPUs (AMD EPYC).", "Our DFT code, r²SCAN DFPT Γ-point phonons, permittivity and Born charges with their ground state (8 atoms, 75 k-points, further k-points of its own for the field's response): 33 s on 16 vCPUs (AMD EPYC).", "pydefect, finite-size charge corrections, 14 runs: 2 to 3 s each on 4 vCPUs, summing to 31 s.", "Its runs, timed or not, include those on the perfect crystal, and the semilocal search for the defect's structures."]}}